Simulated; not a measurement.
{"step": "cyclo[C(CH)CHCHCHCH]* → cyclo[C(C)CHCHCHCH]* + H*", "face": "Rh(111)", "about": "Part of a network of reactions for the thermal atomic layer deposition of Rh on itself. The slab was cut from the crystal at rev-vdW-DF2's lattice (a = 3.811 Å), and is 6.6 Å thick, with its lowest 50% of atoms held. In rev-vdW-DF2's tests of this slab with Cl, CO and an adatom, a finer k-mesh than the energies' moved an energy of adsorption by up to 0.01 eV (0.6%), a wider cell (where the site was the same) by 0.04 eV (2.1%), and more held layers by 0.06 eV (3.0%), where the percentages are of those energies' mean size. The clean slab has no moment in rev-vdW-DF2, but r²SCAN+rVV10 has a magnetic state that is 3 meV an atom lower, which isn't used.", "method": "Plane-wave PAW DFT in our DFT code. rev-vdW-DF2 made the structures and vibrations, from starts that learned potentials proposed, and r²SCAN+rVV10, optB88-vdW and RPBE are single points on those structures. optB88-vdW is close kin to rev-vdW-DF2, so their agreement shows little, and RPBE has no dispersion, so it binds large fragments too weakly. A star marks what is adsorbed. Each fragment is alone in its cell on a clean face, where a film that grows is crowded and rough. Energies are electronic, with no zero-point energy unless they say so. The slab is Rh64, with its lowest 32 atoms held, in a cell of 1.01 nm² by 22.5 Å, with a dipole correction. Its k-mesh is 2×2 shifted for structures and 3×3 shifted for energies, which are extrapolated from a Gaussian smearing of 0.2 eV. Each energy had a search for lower electronic states. rev-vdW-DF2's also tested for a magnet, and the other methods have spin only where it found one. Wavenumbers are with the slab held still, so by the reduced mass the stretch of a bond to one of its atoms is too low, by up to about half where that atom is much the lighter. Reactants and products are each at their lowest found, and apart, from runs that aren't among those timed here. Atoms count as bonded within 1.22 times the sum of their covalent radii plus 0.1 Å, and hollows of different stacking aren't told apart.", "search": "The learned potential PET-MAD began 18 scans and 40 guesses with the bonds half made, and refined the lowest, which it also tried at 24 other places. Another learned potential climbed from 32 copies of the lowest tops. DFT tried 2 of the lowest paths, and a lower one may exist. Moves between sites and conformers are taken to be faster than the step. One calculator jumped between all these structures, which is the likely cause of any warning on its trajectory's energy.", "known_errors": ["Against 15 barriers of small molecules on Ru, Rh, Ir and NiAl, derived from measurements (three are those of functionals that match molecular beams, one of them RPBE), the mean absolute error was 0.41 eV (46% of the mean size) in rev-vdW-DF2, 0.50 (55%) in r²SCAN+rVV10, 0.35 (39%) in optB88-vdW and 0.16 (18%) in RPBE. On average rev-vdW-DF2 put the 7 from the gas 0.56 eV (77%) too low, the 5 splittings on the surface 0.29 eV (31%) too low and the 3 recombinations 0.28 eV (22%) too high. In rev-vdW-DF2, 29 differences between them of over 0.2 eV (0.87 on average) were 58% off, and 86% had the right sign. So rev-vdW-DF2 missed our pass mark (0.2 eV and 25%, with differences under 50% off and 85% right in sign). RPBE met it. Trends between faces are barely tested. No measured case had a halogen, a precursor or a large ligand, or was on Mo or a silicide.", "A random 162 steps were searched again on PET-MAD alone, about three times as hard and from another seed. In rev-vdW-DF2 its top was over 0.1 eV lower (about 14% of a typical barrier) in 24, and that much higher in 11. Only 10 of the lower ones were converged saddles that lead to the products, and those were at most 0.5 eV lower.", "As a test of the program alone, VASP made r²SCAN+rVV10 single points on the same structures for 1099 steps of smaller fragments without spin. Its barriers differed from our DFT code's by a mean 0.004 eV (0.6% of their mean size), and by at most 0.03."], "outcome": "The top is a saddle that was converged on DFT's forces, with a negative curvature along its mode. DFT relaxations from its two sides gave the structures before and after it. Those could stop at 0.05 eV/Å, so either may be a shelf and no true minimum.", "top_above_the_reactants_eV": {"rev-vdW-DF2": 0.57, "r²SCAN+rVV10": 0.51, "optB88-vdW": 0.65, "RPBE": 0.63, "range": "0.14 eV, 24% of their mean size (0.14 eV without RPBE)"}, "reaction_energy_eV": {"rev-vdW-DF2": -0.03, "r²SCAN+rVV10": -0.13, "optB88-vdW": 0.06, "RPBE": 0.05, "range": "0.19 eV, of values near zero (0.19 eV without RPBE)", "signs": "differ"}, "rates": {"about": "By transition-state theory, at kT/h over the highest in free energy of the top and the two sides, with no tunnelling, diffusion or count of equivalent paths. Where two fragments meet, a constant is per site, and is to be multiplied by both coverages. The adsorbate's atoms vibrate harmonically on a rigid slab, with imaginary modes and those under 50 cm⁻¹ raised to that, which understates the entropy of what is loosely bound.", "°C": [200, 300, 400], "forward": {"rev-vdW-DF2_zero_point_change_to_the_top_eV": -0.13, "rev-vdW-DF2_prefactor_over_the_top_at_300_°C_per_s": "9.1e+12", "log10_rate_constant_per_s": {"rev-vdW-DF2": [8.2, 9.1, 9.7], "r²SCAN+rVV10": [8.8, 9.6, 10.1], "optB88-vdW": [7.3, 8.4, 9.1], "RPBE": [7.5, 8.5, 9.2], "range": [1.5, 1.2, 1.0], "range_without_RPBE": [1.5, 1.2, 1.0]}}, "backward": {"rev-vdW-DF2_zero_point_change_to_the_top_eV": -0.02, "rev-vdW-DF2_prefactor_over_the_top_at_300_°C_per_s": "1.3e+13", "log10_rate_constant_per_s": {"rev-vdW-DF2": [7.0, 8.1, 8.9], "r²SCAN+rVV10": [6.4, 7.6, 8.5], "optB88-vdW": [7.0, 8.1, 8.9], "RPBE": [7.0, 8.1, 8.9], "range": [0.6, 0.5, 0.4], "range_without_RPBE": [0.6, 0.5, 0.4]}}}, "in_rev-vdW-DF2": {"apart": {"cyclo[C(CH)CHCHCHCH]*": "C to 2 Rh; C to 1 Rh (×5)", "cyclo[C(C)CHCHCHCH]*": "C to 3 Rh; C to 1 Rh (×5)", "H*": "H to 3 Rh"}, "along_the_path": {"before": {"eV_against_the_top_on_the_structures_mesh": -0.47, "parting_C1–H2_Å": 1.11, "bonded": "C to 2 Rh; C to 1 Rh (×5)"}, "top": {"eV_against_the_top_on_the_structures_mesh": 0.0, "parting_C1–H2_Å": 1.58, "bonded": "C to 3 Rh; H to 1 Rh; C to 1 Rh (×5)"}, "after": {"eV_against_the_top_on_the_structures_mesh": -0.6, "parting_C1–H2_Å": 3.28, "bonded": "C to 3 Rh; H to 3 Rh; C to 1 Rh (×5)"}}, "at_the_top": {"bonds_to_the_slab_Å": {"C1–Rh(s)": [1.95, 2.02, 2.1], "H2–Rh(s)": [1.64], "C3–Rh(s)": [2.13], "C4–Rh(s)": [2.23], "C6–Rh(s)": [2.21], "C8–Rh(s)": [2.27], "C10–Rh(s)": [2.12]}, "own_bonds_Å": {"C1–C3": 1.45, "C3–C4": 1.45, "C4–C6": 1.47, "C6–C8": 1.43, "C3–C10": 1.5, "C8–C10": 1.47}, "bader_charge_e": -0.39, "bader_charges_e": {"C1": -0.3, "C3": -0.04, "C4": -0.1, "C6": -0.08, "C8": -0.08, "C10": -0.08}, "work_function_eV": {"clean": 5.43, "with_it": 4.57}, "d_band_centre_of_the_bonded_atoms_when_clean_eV": -1.77, "largest_move_of_a_slab_atom_Å": 0.22, "wavenumbers_cm-1": "809i 109 183 256 290 336 386 443 472 571 574 627 710 756 759 778 817 864 881 955 968 1031 1144 1181 1225 1290 1300 1346 1807 3038 3079 3096 3107", "structure_Å": "C1 0.00 0.00 1.31; H2 1.23 -0.85 1.84; C3 -1.25 -0.23 2.01; C4 -1.84 -1.55 2.13; H5 -1.30 -2.45 2.43; C6 -3.29 -1.39 2.26; H7 -3.93 -2.15 2.71; C8 -3.59 0.01 2.24; H9 -4.50 0.45 2.65; C10 -2.35 0.79 2.08; H11 -2.20 1.72 2.63; Rh(s) -1.32 -1.01 0.03; Rh(s) 1.41 -0.94 0.22; Rh(s) 0.09 1.49 0.05; Rh(s) -4.00 -0.94 0.22; Rh(s) -2.62 1.42 0.07"}}, "run_times": ["a search for a fragment's poses with the learned potential PET-MAD (75 atoms): 461 s on 16 vCPUs (Intel Xeon).", "a search for a step's saddles with the learned potential PET-MAD (75 atoms): 498 s on 16 vCPUs (AMD EPYC).", "rev-vdW-DF2 search for a saddle and its ends in our DFT code, with the learned potential PET-MAD choosing the steps (75 atoms): 616 s on 16 vCPUs (AMD EPYC).", "rev-vdW-DF2 relaxation of a slab in our DFT code (64 atoms): 27 s on 16 vCPUs (AMD EPYC).", "rev-vdW-DF2 single point on a slab in our DFT code, with a search for lower electronic states, 3 runs (64 to 75 atoms): 21 to 750 s each on 16 vCPUs (AMD EPYC, Intel Xeon).", "r²SCAN+rVV10 single point on a slab in our DFT code, with a search for lower electronic states, 2 runs (64 to 75 atoms): 103 to 209 s each on 16 vCPUs (AMD EPYC, Intel Xeon).", "optB88-vdW single point on a slab in our DFT code, with a search for lower electronic states, 2 runs (64 to 75 atoms): 43 to 53 s each on 16 vCPUs (AMD EPYC).", "RPBE single point on a slab in our DFT code, with a search for lower electronic states, 2 runs (64 to 75 atoms): 26 to 50 s each on 16 vCPUs (AMD EPYC).", "searches for saddles and their ends with a learned potential, and not DFT (75 atoms): 15 s on one shared H100.", "rev-vdW-DF2 force constants of an adsorbate by finite differences in our DFT code, 2 runs (75 atoms): 391 to 457 s each on 16 vCPUs (AMD EPYC)."]}